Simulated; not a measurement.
{"formula": "CsTi3O(PO4)(P2O7)2", "space_group": "Cm", "property": "piezoelectric response", "method": {"name": "r²SCAN, from the Berry phases and stresses of strained cells, the Born charges and the vibrations at Γ, at 0 K", "program": "dft", "known_error": "In our tests of r²SCAN on three crystals like wurtzite, d₃₃ was 2 to 20% from the measured one, and a soft crystal's coefficients, or those whose electrons' and atoms' parts largely cancel, can be much further off."}, "notes": ["The coefficients are the independent ones of one domain, in Voigt's notation, with x along a and y in the plane of a and b. e is for a held strain, and d for a free crystal. Both change sign in the inverted crystal.", "The remaining notes are on the crystal's structure and ground state.", "In a wide-gap oxide of Ti, V, Nb, Ta, Mo or W, the gap in r²SCAN is typically 0 to 15% below the measured edge of absorption, by our tests."], "structure": {"cell": {"a": 9.378, "b": 14.194, "c": 6.338, "beta": 105.8}, "sites": [["Cs", "2a", -0.0006, 0, 0.002], ["Ti", "2a", 0.3319, 0, 0.6798], ["Ti", "4b", 0.2309, 0.3769, 0.3431], ["P", "2a", 0.4283, 0, 0.221], ["P", "4b", 0.0975, 0.185, 0.5246], ["P", "4b", 0.1338, 0.3537, 0.794], ["O", "2a", 0.3251, 0, 0.3718], ["O", "2a", 0.3287, 0, 0.9845], ["O", "2a", 0.7829, 0, 0.3394], ["O", "4b", 0.024, 0.4109, 0.2623], ["O", "4b", 0.0965, 0.2454, 0.7384], ["O", "4b", 0.1717, 0.2408, 0.3825], ["O", "4b", 0.1792, 0.0954, 0.6191], ["O", "4b", 0.2177, 0.3558, 0.0341], ["O", "4b", 0.2345, 0.3878, 0.6584], ["O", "4b", 0.4374, 0.3374, 0.4119], ["O", "4b", 0.4864, 0.0955, 0.7432]], "relaxed_in": "r²SCAN", "starting_structure": "a calculated one from the Materials Project"}, "values": {"largest_longitudinal_e_C_per_m2": 0.24, "largest_longitudinal_d_pC_per_N": 3.1, "largest_shear_d_pC_per_N": 8.3, "size_of_hydrostatic_d_pC_per_N": 0.4, "largest_longitudinal_g_mV_m_per_N": 27.9, "largest_thickness_coupling_k2_percent": 0.3, "largest_shear_thickness_coupling_k2_percent": 1.5, "largest_clamped_film_e31f_C_per_m2": 0.39, "largest_harvesting_figure_GPa": 1.3, "e_C_per_m2": {"e11": -0.11, "e12": 0.06, "e13": -0.03, "e15": -0.06, "e24": -0.28, "e26": -0.01, "e31": -0.08, "e32": -0.02, "e33": -0.03, "e35": -0.12}, "d_pC_per_N": {"d11": -0.9, "d12": 0.8, "d13": -0.2, "d15": -1.4, "d24": -8.2, "d26": 0.8, "d31": -0.1, "d32": 0.2, "d33": -0.3, "d35": -3.5}, "elastic_constants_GPa": {"C11": 135, "C12": 61.5, "C13": 62.4, "C22": 176, "C23": 56.9, "C33": 220, "C44": 34.8, "C55": 34.9, "C66": 41.9, "C15": 17.8, "C25": 9.8, "C35": -10.3, "C46": 5.1}}, "ground_state": {"method": "r²SCAN", "program": "dft", "energy_above_hull_meV_per_atom": 0, "magnetic_order": "none"}, "notes_on_the_results": {"notes": ["The longitudinal e is largest in size along (x, y, z) = (0.22, 0.75, 0.63), at −0.24 C/m². Of that, −0.06 comes from the electrons with the atoms held, and −0.18 from the atoms' shifts, to which the vibration at 341 cm⁻¹ (82% O and 15% Ti, by kinetic energy) gives −0.09.", "A plate's most nearly longitudinal thickness vibration has a coupling k² of up to 0.3%, with the plate's normal along (x, y, z) = (0.80, 0.00, 0.60). Along it, the static permittivity with the cell held is 9.9, and the stiffness against stretching is 160 GPa. A shear thickness vibration's k² is up to 1.5%, with the normal along b. Its motion is along (x, y, z) = (−0.48, 0.00, 0.88), with an e of 0.24 C/m² in size and a stiffness at zero field of 32.2 GPa. The static permittivity along that normal is 13.3.", "In a film that its substrate holds in the plane, the transverse coefficient e₃₁,f, which is the charge on its faces for a stretch in the plane, is up to 0.39 C/m² in size, with the film's normal along (x, y, z) = (0.00, 0.90, 0.43). With that normal, e₃₁,f is +0.39 C/m² for a stretch along (x, y, z) = (−0.19, −0.42, 0.89), against +0.04 for one across that. Of the +0.39, +0.04 comes from the electrons with the atoms held, and +0.35 from the atoms' shifts. The harvesting figure e₃₁,f²/ε is up to 1.3 GPa, with the normal along (x, y, z) = (0.07, 0.89, 0.45), where the film's relative permittivity is 13.0.", "In size, the largest longitudinal d is 3.1 pC/N, along (x, y, z) = (0.00, 0.81, 0.59). The largest voltage coefficient g of a plate with electrodes on its faces, which is d over the free crystal's permittivity, both along its normal, is 27.9 mV m/N, along (x, y, z) = (0.16, 0.75, 0.65). The largest shear coefficient of any cut is 8.3 pC/N in size, with the field along b, and the shear in a plane that contains the field. The hydrostatic coefficient, which is the polarisation that an equal pressure on all sides gives, is 0.4 pC/N in size."]}, "run_times": {"this_property": ["r²SCAN DFPT Γ-point phonons, permittivity and Born charges with their ground state (28 atoms, 24 k-points, further k-points of its own for the field's response): 1.7 min on 16 vCPUs (AMD EPYC).", "r²SCAN single point with Berry-phase polarisation, 5 runs (28 atoms, 36 k-points): 31 to 34 s each on 4 vCPUs (Intel Xeon), summing to 2.7 min.", "r²SCAN single point with Berry-phase polarisation, 4 runs (28 atoms, 36 k-points): 10 to 21 s each on 16 vCPUs, summing to 53 s.", "Together these used 53 vCPU-minutes."]}}